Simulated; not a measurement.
{"formula": "SrLa2Co", "space_group": "R-3m", "property": "magnetic ground state among collinear orders", "method": {"name": "r²SCAN", "program": "dft", "known_error": "On metals of V to Ni other than oxides and halides in our tests, it told rightly whether a magnet has a net moment or is an antiferromagnet in 82 of 96, made strong magnets' net moments 14% too large on average, and gave moments to 13 of 22 that have no magnetic order. Its competing phases and elements may have used any of our builds. Put on one zero, their energies agreed within 0.13 meV per atom in nine of ten, but about one magnetic run in fifty ended in another state."}, "notes": ["The moments are spins alone, and a site's is that within a sphere whose radius is about 0.4 of its atom's shortest bond.", "The polarisation is averaged over about 0.1 eV.", "r²SCAN puts the magnetic metals Cr, Fe and Co too low in energy beside many of their compounds, so one that has been made can seem unstable, most of all where that element is among its competing phases."], "caution": "Some of these results are doubtful; see the notes after them.", "values": {"magnetic_order": "ferromagnetic", "kind_of_order_is_decided_in_this_method": false, "net_moment_μB_per_formula_unit": 0.26, "magnetisation_T": 0.021, "site_moments_μB": {"Sr": 0.08, "Co": 0.09}, "spin_polarisation_at_fermi_level_percent": 33, "list_of_orders": [{"order": "parallel spins", "energy_meV_per_magnetic_atom": 0}, {"order": "no moments", "energy_meV_per_magnetic_atom": 5.3}]}, "structure": {"cell": {"a": 4.111, "c": 30.48}, "sites": [["Sr", "3a", 0, 0, 0], ["La", "6c", 0, 0, 0.2139], ["Co", "3b", 0, 0, 0.5]], "relaxed_in": "r²SCAN", "starting_structure": "a calculated one from the Alexandria database"}, "ground_state": {"method": "r²SCAN", "program": "dft", "energy_above_hull_meV_per_atom": 97}, "notes_on_the_results": {"notes": ["By their coarse meshes of k-points, the list's energies can be several meV off.", "Another structure of this formula, one from Alexandria in space group R3m, lies 7 meV per atom below the crystal.", "The magnetic order is undecided, since the lowest states are too close to rank with confidence. The values are for one of them. DFT often gives a metal weak moments that the real one lacks, so this one's may not be real.", "This is the lowest state found from five collinear starts. The list's distances and energies, per Co, are from rougher runs with fewer k-points, on the structure relaxed from parallel spins. With the two compared states relaxed and with the full k-points, the best other state lies 2.9 meV per Co higher."]}}